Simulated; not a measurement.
{"formula": "MoFeRuZn", "space_group": "F-43m", "property": "Mössbauer parameters", "of": {"nucleus": "99Ru"}, "method": {"name": "r²SCAN", "program": "dft", "known_error": "In our tests its isomer shifts missed 11 measured ones by 0.06 mm/s on average, of a range of 1.9."}, "notes": ["The parameters are for atoms at rest. Velocities are for the γ ray of 89.4 keV. The coupling is eQVzz, for the excited level's tabulated quadrupole moment Q of +231 mb (Stone, IAEA, INDC(NDS)-0833, 2021).", "The hyperfine field rests on the calculated magnetic order, leaves out its orbital and dipolar parts, which can be as large, and isn't given as a value. In our tests on two oxides, with parallel spins, it was 0.9 and 2.9 times the measured one.", "The isomer shift is against Ru metal, from the density at the nucleus by a straight line that is fitted to the measured shifts of 11 sites. Four of those are complex ions, which we calculated in salts of our own choice. We haven't compared this nucleus's calculated couplings with measured ones.", "The gradients are those of the magnetic state, whose order, uneven filling of the orbitals or slight distortion can give a site a gradient or an asymmetry that the structure's symmetry forbids.", "The remaining notes are on the crystal's structure and ground state.", "r²SCAN puts the magnetic metals Cr, Fe and Co too low in energy beside many of their compounds, so one that has been made can seem unstable, most of all where that element is among its competing phases.", "r²SCAN can give a metal moments that are too large, or that the real one lacks, and can choose the wrong order."], "caution": "The crystal's structure or ground state is in some doubt; see the notes after the results.", "values": {"sites": {"Ru": {"isomer_shift_mm_per_s": -0.1, "quadrupole_coupling_mm_per_s": 0.07, "Vzz_1e21_V_per_m2": 0.86, "asymmetry": 0, "Vzz_axis": "along ⟨100⟩", "contact_hyperfine_field_T": null}}}, "structure": {"cell": {"a": 6.019}, "sites": [["Mo", "4a", 0, 0, 0], ["Fe", "4c", 0.25, 0.25, 0.25], ["Ru", "4d", 0.75, 0.75, 0.75], ["Zn", "4b", 0.5, 0.5, 0.5]], "relaxed_in": "r²SCAN", "starting_structure": "a calculated one from the Open Quantum Materials Database"}, "ground_state": {"method": "r²SCAN", "program": "dft", "energy_above_hull_meV_per_atom": 127, "magnetic_order": "antiferromagnetic"}, "notes_on_the_results": {"notes": ["At Ru the calculation gives a contact hyperfine field of size 15.3 T.", "By Löwdin's projections, Ru's d orbitals hold 7.51 electrons, and dxy + dx²−y² − (dxz + dyz)/2 − dz² is +0.03, with z along the axis of Vzz. These counts move charge from anions to cations, so they compare only between sites with like neighbours, and to about 0.03 electron. A positive imbalance makes Vzz more positive, but uneven p orbitals, which aren't counted, often outweigh it.", "The structure's symmetry would allow no gradient at Ru, but the magnetic order, or a distortion too slight to be shown, breaks that symmetry.", "The remaining notes are on the crystal's structure and ground state.", "In its magnetic order, a distortion strains the crystal by up to 0.4%, which is averaged out in the structure that is given."]}, "run_times": {"this_property": ["r²SCAN single point with electric field gradients, 2 runs (8 atoms, spin-polarised): 45 s (1,694 k-points) and 2.6 min (3,528 k-points) on 16 vCPUs (Intel Xeon).", "r²SCAN single point (8 atoms, 768 k-points, spin-polarised): 3.4 min on 4 vCPUs (Intel Xeon).", "Together these used 67 vCPU-minutes."]}}